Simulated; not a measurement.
{"material": "amorphous Zn₅₂Sn₄₈ oxide", "nominal_atomic_percent": {"O": 59.68, "Sn": 19.35, "Zn": 20.97}, "how_its_cells_were_made": "The learned potential PET-MAD-S 1.6 cooled 6 melts of about 100 atoms (starting temperature 3200 to 3700 K) at 70 to 81 K/ps, with its pressure corrected to DFT's, to 45% of their starting temperature, and then to 300 K in a few ps. VASP, in r²SCAN+rVV10 without spin, then relaxed each glass's atoms and volume at 0 K. Springs kept the hot anions from pairing. So fast a quench leaves more disorder than a real glass has, and the composition may really crystallise or unmix.", "cell": "Number 2 of 6. One cell's values scatter about the glass's.", "atoms_in_the_cell": {"O": 61, "Sn": 20, "Zn": 21}, "structure": {"method": "A learned potential's quench, last relaxed in r²SCAN+rVV10 by our DFT code.", "cubic_cell_side_angstrom": 10.817, "positions_angstrom": {"O": [[9.94, 8.17, 8.66], [2.87, 7.08, 8.3], [1.97, 9.93, 9.12], [10.51, 2.36, 6.72], [3.67, 5.44, 3.01], [1.03, 3.37, 10.37], [6.05, 7.28, 4.31], [6.2, 4.34, 1.59], [7.89, 6.82, 9.61], [5.34, 9.26, 5.95], [7.49, 2.51, 3.55], [2.19, 1.21, 5.89], [4.66, 1.29, 9.95], [0.12, 9.41, 5.63], [8.35, 9.12, 4.32], [9.53, 10.11, 10.6], [2.08, 1.85, 8.57], [6.55, 4.61, 4.94], [6.08, 6.88, 1.12], [0.47, 4.78, 8.1], [1.99, 2.96, 3.29], [3.55, 4.23, 7.97], [6.06, 4.23, 9.86], [3.86, 9.34, 0.67], [6.19, 0.5, 4.68], [0.42, 9.55, 2.88], [10.74, 6.15, 10.43], [8.93, 7.8, 1.75], [7.26, 1.58, 0.7], [0.7, 5.22, 1.9], [8.94, 4.36, 9.81], [4.6, 8.91, 8.75], [7.87, 8.15, 6.67], [5.13, 1.67, 2.13], [0.59, 6.59, 4.04], [7.2, 0.04, 7.69], [6.35, 9.54, 2.37], [1.94, 4.29, 5.61], [4.32, 0.63, 7.32], [3.33, 0.11, 3.51], [10.28, 3.91, 4.34], [6.8, 2.86, 7.18], [8.83, 0.22, 2.55], [10.04, 2.49, 1.34], [8.71, 5.04, 1.63], [3.22, 6.74, 5.7], [8.89, 5.67, 6.87], [0.63, 6.93, 6.57], [1.92, 0.57, 1.05], [6.7, 9.77, 10.16], [8.76, 0.49, 5.7], [2.81, 8.23, 3.41], [3.24, 6.48, 0.09], [9.54, 1.66, 9.07], [1.4, 8.51, 0.48], [3.81, 3.68, 0.53], [8.43, 6.3, 4.07], [2.81, 9.31, 6.2], [4.42, 2.33, 5.15], [0.05, 1.33, 3.82], [5.67, 6.3, 7.16]], "Sn": [[2.09, 5.57, 7.13], [10.35, 4.33, 0.52], [3.02, 8.32, 9.95], [7.27, 9.92, 5.89], [4.31, 7.87, 7.02], [6.86, 0.69, 2.57], [1.55, 8.06, 5.03], [4.07, 0.06, 5.35], [7.41, 7.92, 3.01], [9.65, 6.07, 8.75], [2.37, 9.73, 2.11], [0.88, 2.63, 5.12], [0.26, 2.77, 8.57], [6.39, 2.63, 5.27], [4.49, 5.47, 1.26], [7.23, 6.35, 5.83], [5.57, 10.73, 8.8], [7.4, 5.41, 0.08], [9.92, 10.46, 4.23], [5.59, 2.64, 0.39]], "Zn": [[2.03, 10.79, 7.39], [0.98, 1.9, 2.0], [1.37, 6.62, 0.82], [5.72, 8.85, 0.67], [5.68, 4.44, 7.96], [10.22, 5.54, 5.37], [0.24, 9.35, 9.78], [7.44, 4.6, 3.17], [10.01, 6.44, 2.68], [2.83, 3.78, 9.73], [3.67, 2.12, 3.23], [1.82, 4.96, 3.54], [9.83, 9.5, 1.54], [9.39, 2.6, 3.2], [9.04, 1.19, 0.05], [2.68, 0.82, 10.15], [8.55, 1.6, 7.39], [9.84, 8.29, 6.75], [4.22, 6.98, 3.97], [8.25, 8.8, 9.64], [3.42, 2.48, 6.99]]}}, "density": {"method": "The volume that VASP's r²SCAN+rVV10 gave after the learned potential's quench.", "known_error": "It was 4% from the measured density (root mean square) in 45 oxide glasses and dense films.", "g_per_cm3": 6.2}, "thermal_conductivity": {"method": "Calculated by the harmonic theory of Allen and Feldman, in r²SCAN+rVV10 without spin, by our plane-wave PAW DFT code. That relaxed the cell's atoms again at its volume, to 0.003 eV/Å, and found its force constants by perturbation theory, at 500 eV and Γ. They were interpolated to 4×4×4 wavevectors, with the long-ranged forces of the Born charges. A mode's diffusivity sums its couplings to the others by the heat flux, and we gave that sum's delta function a Gaussian's standard deviation of 0.98 meV, which is four spacings of the lower half of the modes. The modes have Bose–Einstein statistics, and the structure is frozen at every temperature. Anharmonicity, the long free paths of sound waves, any electrons' heat and a film's interfaces are left out.", "known_error": "It usually reads low, and it failed its check on films. For about 55 bulk oxide glasses at room temperature, it gave a median 0.8 of the measured value, and 0.65 to 1.1 for eight in ten. About a quarter of those were measured as diffusivities, which we multiplied by our own heat capacities. For 19 oxide and nitride films the median was 0.8 too, but that range was 0.5 to 1.6, and it predicted the changes between one laboratory's films no better than assuming none. In–Zn and In–Ga–Zn oxides read 0.45 to 0.75, and no oxide of Hf or Zr could be checked. Other temperatures are nearly unchecked, and the cold values can be much lower still, as Si₃N₄'s was at 100 K.", "at_300_k_w_per_m_k": 0.825, "along_x_y_and_z_at_300_k_w_per_m_k": [0.838, 0.779, 0.857], "by_temperature_w_per_m_k": {"100 K": 0.464, "150 K": 0.61, "200 K": 0.709, "250 K": 0.777, "300 K": 0.825, "400 K": 0.882, "500 K": 0.914, "600 K": 0.932}}, "dielectric_response": {"method": "Perturbation theory in r²SCAN+rVV10 by our DFT code, on a shifted 2×2×2 mesh, with the ions' part from the harmonic modes at Γ. One soft mode can dominate that part in a cell.", "known_error": "These weren't themselves checked against measurements. In 356 oxide cells both constants were a median 2% above those of a method in VASP, whose static constant erred by about 25% against measured oxides. That one was 1.6 to 1.8 times too high for five of nine films with much La or Zr, and only 0.4 to 0.6 of the four highest measured constants, those of Nb₂O₅, SrTa₂O₆, LaLuO₃ and a bismuth borate.", "electronic_dielectric_constant": 4.23, "static_dielectric_constant": 14.6, "mean_born_charges_e": {"O": -2.06, "Sn": 3.99, "Zn": 2.2}}, "run_times": ["r²SCAN+rVV10 relaxation, perturbation theory with a field and Allen–Feldman sums in our DFT code (102 atoms): 631 s on 16 vCPUs (AMD EPYC)."]}